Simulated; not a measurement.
{"formula": "NaAlGe", "space_group": "P4/nmm", "property": "sound speeds, the Debye temperature, and rough estimates of the thermal conductivity", "method": {"name": "Christoffel's equation for sound, starting from the crystal as relaxed in r²SCAN+D3", "program": "dft", "run_in": "r²SCAN+D3", "by_quantity": ["Debye temperature, longitudinal speed of sound, transverse speed of sound: r²SCAN+D3, from the elastic constants"], "in_general": "The elastic constants, from strained cells in the ground state's own method, give the speeds and the Debye temperature. Cahill's model gives the conductivity of a glass, and Slack's formula a rough one for the crystal, with no scattering calculated and the anharmonicity guessed from Poisson's ratio. In our test on 51 measured crystals, with r²SCAN's elastic constants, Slack's was typically off by a factor of 2.6, either way. The ground state's own program gives the stresses. Our own scripts fit the elastic constants to them, and apply the published formulas."}, "structure": {"origin_choice": 2, "cell": {"a": 4.119, "c": 7.276}, "sites": [["Na", "2c", 0.25, 0.25, 0.3623], ["Al", "2a", 0.75, 0.25, 0], ["Ge", "2c", 0.25, 0.25, 0.7841]], "relaxed_in": "r²SCAN+D3", "starting_structure": "a measured one from the Crystallography Open Database"}, "values": {"longitudinal_sound_speed_of_a_polycrystal_in_km/s": 5.03, "shear_sound_speed_of_a_polycrystal_in_km/s": 2.95, "Debye_mean_of_the_sound_speeds_in_km/s": 3.25, "highest_sound_speed_in_any_direction_in_km/s": 5.73, "lowest_sound_speed_in_any_direction_in_km/s": 2.63, "acoustic_impedance_of_a_polycrystal_in_MRayl": 16.6, "Debye_temperature_from_the_elastic_constants_in_K": 353, "least_lattice_thermal_conductivity_at_300_K_by_Cahill's_model_in_W/(m_K)": 0.74, "lattice_thermal_conductivity_at_300_K_by_Slack's_formula_in_W/(m_K)": null}, "notes_on_the_results": {"notes": ["Sound, from the elastic constants by the DFT code's r²SCAN+D3: in a polycrystal 5.03 km/s lengthwise and 2.95 in shear, from a bulk modulus of 45.0 GPa, a shear modulus of 28.8 GPa and a density of 3.30 g/cm³. Its acoustic impedance is 16.6 MRayl.", "The three waves' speeds in km/s are 5.73, 2.72 and 2.63 along a; 4.78, 2.72 and 2.72 along c. Over all directions they range from 2.63 to 5.73.", "Debye temperature: 353 K, from a mean speed of 3.25 km/s, which is over the single crystal's directions and weights the slowest waves most.", "Cahill's model gives 0.74 W/(m K) at 300 K for the conductivity that its lattice would have as a glass, which is roughly the least that it could have.", "In r²SCAN+D3 it is a metal, whose electrons carry and scatter heat, so Slack's estimate is left out."]}, "run_times": {"this_calculation": ["r²SCAN+D3 relaxation in a fixed cell for the elastic constants, 4 runs (6 atoms, 2,890 k-points): from 24 s to 56 s (both of those: 3 steps) on 16 vCPUs, summing to 3.1 min."]}}